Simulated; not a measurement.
{"property": "how strain changes a hop's barrier", "host": "zinc-blende InP", "formula": "InP", "defect": "an interstitial Ge", "symbol": "Ge_i", "method": "Plane-wave PAW DFT, in a supercell of 256 sites with one k-point away from Γ, Gaussian smearing of 0.01 eV and no symmetry, at 0 K and without vibrations, dispersion or spin–orbit coupling. The starts are the lowest form and the highest saddle of the lowest path for long-range travel that a search with elastic bands had found in r²SCAN, without strain and with an older build. r²SCAN relaxed the atoms to 0.005 eV/Å without strain, and to 0.01 at each strain of the series. The saddle, to twice those forces, came from a minimum-mode search that tested its curvature and order once but not its ends, and was mostly followed by relaxations across that mode and our own Newton steps along it. HSE06 and PBEsol each moved the atoms again, without strain. Each method has its own lattice and elastic constants, and its cutoff's middle is 450 eV in r²SCAN, 390 eV in HSE06 and 390 eV in PBEsol. Each relaxed cell was searched for lower electronic states. A strained one starts from the unstrained structure and magnetic order, so another form may come lower under strain. Dipoles come from the stress less the perfect supercell's, averaged over the defect's own symmetry. Charged formation energies have Kumagai and Oba's correction, with r²SCAN's static permittivity and its slope in the strain. Their dipoles take the band edge's own slope, in place of the program's estimated offset. A barrier is a plain difference of energies.", "known_error": "This kind missed its check against measurements. The main methods missed five measured migration volumes, all small, by 93% of their mean size on average. Only one was in a host with a gap, germanium, where r²SCAN has the right sign but over twice the size. No saddle's anisotropy was checked. A migration volume can depend on the supercell's size, mostly in oxides and Ge. In r²SCAN a larger supercell changed 13 of 77 migration volumes by over 10% and 0.5 Å³, with a median of 19% among those. Ten of them were among the 32 in oxides, and two among the five in Ge.", "definitions": "Strain and stress are positive in tension. The conventional cell's a lies along x and its b in the plane of x and y, and tensors are listed as xx, yy, zz, yz, xz and xy. The elastic dipole is minus the formation energy's slope in the strain, with the atoms' chemical potentials fixed. The relaxation volume is that energy's slope in the pressure, where 1 Å³ is 6.24 meV/GPa. It's the crystal's change of volume at a fixed number of sites. An atom's listed neighbours are only its nearest, and may leave out bonds that are over about a tenth longer. A charged defect's values depend on where its electrons go, and have the Fermi level tied to the valence band's top unless they name the conduction band. Where a strain splits either edge, dipoles and slopes take its mean. The barrier is the saddle's energy over the lowest form's, which needn't lie beside it, and leaves out the defect's formation. The migration dipole is the saddle's less the mean over the lowest form's orientations, and a positive migration volume means that pressure raises the barrier. Under biaxial strain the crystal is a film on the named plane with a free face, and under uniaxial stress a bar along the named direction with free sides, both by linear elasticity. Slopes are for the printed orientation under each equivalent plane or direction. The series takes at each sign the one that lowers the energy most, as if the defect could turn, and does so for the form and the saddle separately, so it gives the easiest copy of this hop, which needn't be enough for long-range travel. The barrier's slopes hold only while a strain splits the lowest form's orientations by less than kT.", "notes": ["This charge needn't be the stable one at a given Fermi level."], "host_crystal": {"space_group": "F-43m", "a_b_c_Å": {"r²SCAN": [5.907, 5.907, 5.907], "HSE06": [5.902, 5.902, 5.902], "PBEsol": [5.878, 5.878, 5.878]}, "volume_per_atom_Å3": {"r²SCAN": 25.76, "HSE06": 25.7, "PBEsol": 25.39}, "bulk_modulus_GPa": {"r²SCAN": 68, "HSE06": 69, "PBEsol": 67}, "elastic_constants_in_r²SCAN_GPa": {"C11": 98, "C12": 53, "C44": 46}, "band_gap_eV": {"r²SCAN": 1.03, "HSE06": 1.36, "PBEsol": 0.57}, "gap_under_pressure_meV_per_GPa": {"r²SCAN": 85.5, "HSE06": 88.5, "PBEsol": 80.2}}, "lowest_form": {"charge": 2, "net_spin_μB": 0, "structure_in_r²SCAN": {"point_group_within_0.04_Å": "-43m", "in_words": "One Ge lies between the sites, with 4 P at 2.53 to 2.54 Å.", "nearest_atoms_Å": ["Ge 0.00 0.00 0.00", "P 1.46 -1.46 -1.46", "P -1.46 1.47 -1.46", "P -1.46 -1.46 1.46", "P 1.46 1.47 1.46"]}, "Bader_charges_and_volumes_in_r²SCAN": "Ge +0.52 e and 17.3 Å³; the perfect host's In +0.98 e and 21.6 Å³; the perfect host's P -0.98 e and 30.0 Å³", "elastic_dipole_eV": {"r²SCAN": [10.6, 10.6, 10.6, 0.0, 0.0, 0.0], "HSE06": [10.6, 10.6, 10.6, 0.0, 0.0, 0.0], "PBEsol": [10.3, 10.3, 10.3, 0.0, 0.0, 0.0]}, "relaxation_volume_Å3": {"r²SCAN": 24.8, "HSE06": 24.6, "PBEsol": 24.6}, "relaxation_volume_with_the_Fermi_level_at_the_conduction_band_Å3": {"r²SCAN": 52.2, "HSE06": 52.9, "PBEsol": 50.3}}, "saddle": {"charge": 2, "net_spin_μB": 0, "structure_in_r²SCAN": {"point_group_within_0.04_Å": "3m", "in_words": "One Ge lies between the sites, with 3 P at 2.47 Å and 3 In at 2.84 to 2.85 Å. The host's other largest moves are In by 0.37 Å, In by 0.37 Å and In by 0.37 Å.", "nearest_atoms_Å": ["Ge 0.00 0.00 0.00", "P -0.84 -0.84 2.16", "P 2.16 -0.84 -0.84", "P -0.84 2.16 -0.84", "In 0.77 0.77 -2.63", "In 0.77 -2.63 0.77", "In -2.63 0.77 0.77"]}, "Bader_charges_and_volumes_in_r²SCAN": "Ge +0.46 e and 18.8 Å³", "elastic_dipole_eV": {"r²SCAN": [12.0, 12.0, 12.0, -2.4, -2.4, -2.4], "HSE06": [12.0, 12.0, 12.0, -2.5, -2.5, -2.5], "PBEsol": [11.5, 11.5, 11.5, -2.5, -2.5, -2.5]}, "relaxation_volume_Å3": {"r²SCAN": 28.2, "HSE06": 27.8, "PBEsol": 27.5}, "relaxation_volume_with_the_Fermi_level_at_the_conduction_band_Å3": {"r²SCAN": 55.5, "HSE06": 56.2, "PBEsol": 53.2}}, "hop": {"largest_moves_between_its_ends": "Ge by (-1.2, -1.7, -1.7) Å", "barrier_eV": {"r²SCAN": 1.29, "HSE06": 1.38, "PBEsol": 1.28}, "migration_dipole_eV": {"r²SCAN": [1.4, 1.4, 1.4, -2.4, -2.4, -2.4], "HSE06": [1.4, 1.4, 1.4, -2.5, -2.5, -2.5], "PBEsol": [1.2, 1.2, 1.2, -2.5, -2.5, -2.5]}, "migration_volume_Å3": {"r²SCAN": 3.4, "HSE06": 3.3, "PBEsol": 2.9}, "slopes_of_the_barrier": {"meV_per_%_of_biaxial_strain": {"(0 0 1), (0 1 0), (1 0 0)": {"r²SCAN": -13, "HSE06": -13, "PBEsol": -11}}, "meV_per_%_of_strain_under_uniaxial_stress": {"[1 1 0], [0 1 1], [1 0 1]": {"r²SCAN": 18, "HSE06": 19, "PBEsol": 20}, "[1 -1 0], [1 0 -1], [0 1 -1]": {"r²SCAN": -31, "HSE06": -32, "PBEsol": -31}}}, "classical_rates_with_an_assumed_prefactor_of_1e13_per_s": {"at_400_°C": {"log10_of_hops_per_s": {"r²SCAN": 3.3, "HSE06": 2.7, "PBEsol": 3.4}, "factor_at_1_GPa_of_pressure": {"r²SCAN": 0.7, "HSE06": 0.7, "PBEsol": 0.73}, "range_of_the_methods_in_decades": 0.8}}}, "agreement_of_the_methods": "Each of the defect's volumes and slopes has 3 methods. Of the 8 that aren't close to zero, they agree on every sign, and their range is a median 5% of the largest size.", "series_in_r²SCAN": {"hydrostatic_pressure": {"volume_change_%": [-1.5, 0.0, 1.5], "pressure_GPa": [1.06, 0.0, -0.99], "lowest_form": {"mean_distance_from_Ge_to_its_4_nearest_P_Å": [2.525, 2.535, 2.544]}, "saddle": {"mean_distance_from_Ge_to_its_3_nearest_P_Å": [2.461, 2.47, 2.478]}, "barrier_eV": [1.315, 1.293, 1.272]}, "biaxial_strain_on_(0 0 1)_unless_another_is_named": {"strain_%": [-2.0, -1.0, 0.0, 1.0, 2.0], "stress_GPa": [-1.98, -0.96, 0.0, 0.9, 1.75], "volume_change_per_unit_strain": 0.91, "lowest_form": {"mean_distance_from_Ge_to_its_4_nearest_P_Å": [2.524, 2.529, 2.535, 2.54, 2.544]}, "saddle": {"mean_distance_from_Ge_to_its_3_nearest_P_Å": [2.462, 2.465, 2.47, 2.475, 2.482]}, "barrier_eV": [1.304, 1.303, 1.293, 1.277, 1.253]}, "uniaxial_stress_along_[1 1 0]_unless_another_is_named": {"strain_%": [-1.0, 0.0, 1.0], "stress_GPa": [-0.94, 0.0, 0.91], "volume_change_per_unit_strain": 0.45, "lowest_form": {"mean_distance_from_Ge_to_its_4_nearest_P_Å": [2.532, 2.535, 2.537]}, "saddle": {"direction": ["[1 1 0]", null, "[1 -1 0]"], "mean_distance_from_Ge_to_its_3_nearest_P_Å": [2.469, 2.47, 2.475]}, "barrier_eV": [1.275, 1.293, 1.262]}}, "run_times": ["r²SCAN relaxation and search for lower states of the perfect supercell, in the DFT code (256 atoms): 167 s on 32 vCPUs (AMD EPYC).", "r²SCAN relaxation and search for lower states, in the DFT code (257 atoms): 229 s on 32 vCPUs (Intel Xeon).", "r²SCAN relaxations and searches for lower states under strain of the perfect supercell, in the DFT code, 4 runs (256 atoms): 262 to 510 s each on 32 vCPUs (AMD EPYC).", "r²SCAN relaxations and searches for lower states under strain, in the DFT code (257 atoms): 1,984 s on 32 vCPUs (AMD EPYC).", "r²SCAN saddle search and search for lower states, in the DFT code (257 atoms): 2,609 s on 32 vCPUs (Intel Xeon).", "r²SCAN saddle searches and searches for lower states under strain, in the DFT code (257 atoms): 9,547 s on 32 vCPUs (Intel Xeon).", "HSE06 relaxation and search for lower states of the perfect supercell, in the DFT code (256 atoms): 72 s on one H200.", "HSE06 relaxation and search for lower states, in the DFT code (257 atoms): 3,135 s on 32 vCPUs (Intel Xeon).", "HSE06 saddle search and search for lower states, in the DFT code, in which at least one calculation stopped for want of memory (257 atoms): 6,772 s on 32 vCPUs (AMD EPYC 9755).", "HSE06 saddle search and search for lower states, in the DFT code (257 atoms): 125 s on one H100.", "PBEsol relaxation and search for lower states of the perfect supercell, in the DFT code (256 atoms): 129 s on 32 vCPUs (AMD EPYC).", "PBEsol relaxation and search for lower states, in the DFT code (257 atoms): 529 s on 32 vCPUs (Intel Xeon).", "PBEsol saddle search and search for lower states, in the DFT code (257 atoms): 2,120 s on 32 vCPUs (Intel Xeon)."]}